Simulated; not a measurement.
{"formula": "BiAlO3", "space_group": "R3c", "property": "relaxed structure and formation energy", "method": {"name": "r²SCAN", "program": "dft", "known_error": "On oxides and halides in our tests, it missed measured formation enthalpies by 0.07 eV per atom and volumes by 1% on average. Its competing phases and elements may have used one too. Put on one zero, their energies agreed within 0.13 meV per atom in nine of ten, but about one magnetic run in fifty ended in another state."}, "notes": ["A learned potential took the relaxation's first steps, and DFT finished it. No distortion of lower symmetry was looked for, except any that an order of spins or orbitals brings, so the crystal may be unstable against one.", "The values with spin–orbit coupling rest on a further run, with no atom moved. All the others leave it out. In our tests on four compounds of Pb, formation energies lay 0.12 eV per atom below measured enthalpies on average without the coupling, and 0.03 below with it.", "The hull is built from a list of measured and predicted phases of these elements, in the same method. Most of those were relaxed by a learned potential and then loosely by DFT, which in a few left the potential's cell as it was.", "Without spin–orbit coupling, which lowers free atoms of Tl, Pb, Bi and Po, the cohesive energy is too high.", "The measured crystal that matches it was made under high pressure, and may be only metastable at normal pressure.", "The formation energy is relative to rhombohedral Bi, fcc Al and O₂ molecules.", "A real form can lie above another if it is made at high pressure or temperature. DFT can also misrank two forms, as r²SCAN puts rutile above anatase, and hcp Co above bcc.", "With spin–orbit coupling a gap in r²SCAN is usually too narrow, so it needn't be nearer the real one than the gap without."], "values": {"formation_energy_eV_per_atom": -2.263, "energy_above_hull_meV_per_atom": 53, "cohesive_energy_eV_per_atom": 5.14, "band_gap_eV": 3.45, "gap_is_direct": false, "least_direct_gap_eV": 3.53, "density_g_per_cm3": 8.47, "volume_Å3_per_atom": 11.13, "magnetic_order": "none", "formation_energy_with_spin_orbit_eV_per_atom": -2.168, "band_gap_with_spin_orbit_eV": 3.02, "least_direct_gap_with_spin_orbit_eV": 3.1, "dimensions_of_bonding": 3, "is_polar": true, "nearest_neighbours_Å": {"Al–O": 1.87, "Bi–O": 2.29}, "neighbours": {"Bi": "9 O (3 at 2.29, 3 at 2.54 and 3 at 2.93 Å) [3 more O at 3.18 Å]", "Al": "6 O (3 at 1.87 and 3 at 1.98 Å) [AlO₆ octahedron, angles 83 to 97°]", "O": "2 Al at 1.87 and 1.98 Å (165° apart) and 3 Bi (1 at 2.29, 1 at 2.54 and 1 at 2.93 Å)"}, "shortest_distances_of_other_pairs_Å": {"Bi–Al": 2.99, "Bi–Bi": 3.82, "Al–Al": 3.82}, "lowest_mixture_of_other_formulas": [{"formula": "Bi2Al4O9", "space_group": "Pbam", "share_of_atoms": 0.75, "formation_energy_eV_per_atom": -2.661, "structure_is_from": "the Materials Project"}, {"formula": "Bi2O3", "space_group": "P2_1/c", "share_of_atoms": 0.25, "formation_energy_eV_per_atom": -1.284, "structure_is_from": "the Materials Project"}], "energy_above_that_mixture_meV_per_atom": 53}, "measured": ["Measured at an unlisted temperature: a = 5.375 Å and c = 13.393 Å (Belik et al., Chemistry of Materials 18, 133, 2006; COD 4002369). That crystal was made under high pressure. The relaxed volume is 0.3% smaller. In the measured cell, the relaxed fractional coordinates put every atom within 0.06 Å of its measured place.", "Measured: density 8.201 g/cm³ (perovskite, from unit-cell volume)."], "structure": {"cell": {"a": 5.373, "c": 13.358}, "sites": [["Bi", "6a", 0, 0, 0], ["Al", "6a", 0, 0, 0.2241], ["O", "18b", 0.1352, 0.3445, 0.295]], "relaxed_in": "r²SCAN", "before_relaxation": {"source": "a measured one from the Crystallography Open Database", "space_group": "R3c", "cell": {"a": 5.375, "c": 13.393}, "sites": [["Bi", "6a", 0, 0, 0], ["Al", "6a", 0, 0, 0.2222], ["O", "18b", 0.144, 0.3432, 0.2914]]}}, "notes_on_the_results": {"notes": ["Through its 9 O, Bi shares faces with 4 Al, edges with 6 Bi and 3 Al, and corners with 6 Bi. Through its 6 O, Al shares faces with 4 Bi, edges with 3 Bi, and corners with 6 Al (Al–O–Al 165°).", "Another structure of this formula, one built by analogy with a form of BiGaO₃, in space group Pcca, lies 7 meV per atom below the crystal. That structure has a formation energy of −2.271 eV per atom and 13.3 Å³ per atom, and is listed with 20 atoms in its primitive cell. On its own mesh of k-points, that structure's gap is 2.8 eV in r²SCAN.", "The relaxed crystal is itself among the listed phases, one from the Materials Project, and the Materials Project or the COD lists a sample in its space group.", "No moments survive from a start with parallel spins.", "The band gap is indirect, from a point near k = (0, 0.3, 0.97) to the zone-boundary point k = (0, 0.5, 1). At their nearest, the two edges' k-points lie 0.27 Å⁻¹ apart. The least direct gap lies at the zone-boundary point k = (0, 0.5, 1). Here k is in the reciprocal axes of the conventional cell.", "Without spin–orbit coupling, a wide gap in r²SCAN of an oxide of Bi is typically within about 10% of the measured edge of absorption."]}, "run_times": {"relaxation_and_ground_state": ["The learned potential PET-MAD, first guess at the structure, which DFT may not use (10 atoms): 11 s on 4 vCPUs (AMD EPYC).", "r²SCAN single point, 3 runs (10 atoms): from 5 s (7×7×7 k-mesh) to 13 s (108 k-points, spin-polarised) on 4 vCPUs, summing to 29 s.", "r²SCAN relaxation (10 atoms, 108 k-points, 6 steps): 6 s on 4 vCPUs (AMD EPYC).", "r²SCAN single point with band energies, 3 runs (10 atoms, 108 k-points): from 8 s (bands at 11 k-points) to 20 s (bands at 67 k-points) on 4 vCPUs (Intel Xeon), summing to 41 s.", "r²SCAN+SOC single point with band energies (10 atoms, 4×4×4 k-mesh, bands at 11 k-points): 26 s on 4 vCPUs (Intel Xeon).", "r²SCAN+SOC single point with band energies (10 atoms, 4×4×4 k-mesh, with a search for the band edges over many further k-points): 13 s on 16 vCPUs (Intel Xeon).", "Together these used 11 vCPU-minutes."]}}